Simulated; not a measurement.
{"formula": "AuSn2Sb2", "space_group": "Pbam", "property": "relaxed structure and formation energy", "method": {"name": "r²SCAN+rVV10", "program": "dft"}, "notes": ["A learned potential took the relaxation's first steps, and DFT finished it. No distortion of lower symmetry was looked for, except any that an order of spins or orbitals brings, so the crystal may be unstable against one.", "The values with spin–orbit coupling rest on a further run, with no atom moved. All the others leave it out.", "The hull is built from a list of measured and predicted phases of these elements, in the same method. Most of those were relaxed by a learned potential and then loosely by DFT, which in a few left the potential's cell as it was.", "In our tests the cohesive energies of 22 transition metals missed by 0.4 eV per atom on average, and a compound carries its elements' errors in proportion.", "The states at the Fermi level are averaged over about 0.1 eV.", "The formation energy is relative to fcc Au, grey Sn and rhombohedral Sb.", "Our list of phases has no other structure of this formula, so none was compared."], "values": {"formation_energy_eV_per_atom": 0.058, "energy_above_hull_meV_per_atom": 134, "cohesive_energy_eV_per_atom": 3.21, "band_gap_eV": 0.0, "states_at_fermi_level_per_eV_per_atom": 0.43, "unenhanced_sommerfeld_coefficient_mJ_per_K2_per_mol_of_atoms": 1.02, "density_g_per_cm3": 8.66, "volume_Å3_per_atom": 26.01, "magnetic_order": "none", "formation_energy_with_spin_orbit_eV_per_atom": 0.057, "band_gap_with_spin_orbit_eV": 0.0, "states_at_fermi_level_with_spin_orbit_per_eV_per_atom": 0.44, "dimensions_of_bonding": 3, "is_polar": false, "nearest_neighbours_Å": {"Au–Sn": 2.76, "Au–Sb": 2.86}, "neighbours": {"Au": "2 Sn at 2.76 Å and 4 Sb at 2.86 Å", "Sn": "1 Au at 2.76 Å, 4 Sb (2 at 3.09 and 2 at 3.12 Å) and 2 Sn at 3.45 Å", "Sb": "2 Au at 2.86 Å and 4 Sn (2 at 3.09 and 2 at 3.12 Å)"}, "shortest_distances_of_other_pairs_Å": {"Au–Au": 3.92, "Sb–Sb": 3.92}, "lowest_mixture_of_other_formulas": [{"formula": "AuSnSb", "space_group": "Pbca", "share_of_atoms": 0.6, "formation_energy_eV_per_atom": -0.118, "structure_is_by_analogy": true}, {"formula": "SnSb", "space_group": "C2/m", "share_of_atoms": 0.4, "formation_energy_eV_per_atom": -0.014, "structure_is_by_analogy": true}], "energy_above_that_mixture_meV_per_atom": 134}, "structure": {"cell": {"a": 5.904, "b": 11.233, "c": 3.922}, "sites": [["Au", "2a", 0, 0, 0], ["Sn", "4g", 0.1626, 0.3296, 0], ["Sb", "4h", 0.2374, 0.6231, 0.5]], "relaxed_in": "r²SCAN+rVV10", "before_relaxation": {"source": "a calculated one from the Alexandria database", "space_group": "Pbam", "cell": {"a": 5.979, "b": 11.532, "c": 3.923}, "sites": [["Au", "2a", 0, 0, 0], ["Sn", "4g", 0.1646, 0.3294, 0], ["Sb", "4h", 0.2381, 0.623, 0.5]]}}, "notes_on_the_results": {"notes": ["No moments survive from a start with parallel spins."], "on_the_method": {"known_error": "On compounds with a large volume per atom in our tests, it missed measured formation enthalpies by 0.06 eV per atom and volumes by 1.7% on average. Its competing phases and elements may have used any of our builds. Put on one zero, their energies agreed within 0.13 meV per atom in nine of ten, but about one magnetic run in fifty ended in another state."}}, "run_times": {"relaxation_and_ground_state": ["The learned potential PET-MAD, first guess at the structure, which DFT may not use (10 atoms): 18 s on 4 vCPUs (AMD EPYC).", "r²SCAN+rVV10 single point, 3 runs (10 atoms): from 10 s (120 k-points, light settings) to 26 s (32 k-points, spin-polarised) on 4 vCPUs (Intel Xeon), summing to 52 s.", "r²SCAN+rVV10 single point (10 atoms, 324 k-points): 9 s on 16 vCPUs (AMD EPYC).", "r²SCAN+rVV10 relaxation, 2 runs (10 atoms): 15 s (144 k-points, 6 steps) and 20 s (324 k-points, 8 steps) on 16 vCPUs (AMD EPYC).", "r²SCAN+rVV10 single point with band energies (10 atoms, 180 k-points, bands at 153 k-points): 11 s on 16 vCPUs (Intel Xeon).", "r²SCAN+rVV10 single point with density of states (10 atoms, 72 k-points, 576-point k-mesh for the density of states): 9 s on 16 vCPUs (AMD EPYC).", "r²SCAN+rVV10+SOC single point with density of states (10 atoms, 72 k-points, 576-point k-mesh for the density of states): 28 s on 16 vCPUs (AMD EPYC).", "Together these used 29 vCPU-minutes."]}}